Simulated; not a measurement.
{"series": "dissociative adsorption, as the cover of the other sites changes (reaction: AsH₃(g) → AsH₂* + H*; crystal: Si; face: (001)-2×1; at neighbouring atoms of two dimers in one row (bare Si and bare Si))", "what_changes": "the cover of the other sites", "about": "These values are gathered from the members' own records, and the series may have further members that aren't given here. A pair of members is compared in the methods that have both. The methods disagree on it if two put it in opposite orders, each by more than any stated margin, and it's otherwise too close to tell if one is within that margin. Signs are counted likewise. A percentage is null where the mean size is within the margin. Agreement between methods doesn't show that they're right.", "quantities": [{"quantity": "the adsorption energy, in eV", "methods_and_checks": ["Plane-wave PAW DFT on slabs in the DFT code, with no zero-point terms. A learned potential proposed the structures, r²SCAN+rVV10 converged them, and any other method is a single point on those. This sort of step missed our check against measurements. Against 3 measured activation energies of hydrides' and HCl's sticking on Si(001) and Ge(001), with zero-point terms added and the lowest of our mechanisms for each, r²SCAN+rVV10 was off by 0.33 eV on average (98% of their mean size), and too low in each. On the same structures the error was 0.26 eV (77%) in HSE06-D3(BJ), 0.21 eV (62%) in rev-vdW-DF2, 0.19 eV (57%) in RPBE. An apparent activation energy of sticking is only a rough measure of the saddle's energy from the gas. RPBE has no dispersion term, so can put a state that dispersion binds, as it does a large adsorbed molecule, far too high. The methods' agreement is therefore also counted without it."], "members": [{"member": "H", "r²SCAN+rVV10": -0.67, "HSE06-D3(BJ)": -0.89, "rev-vdW-DF2": -0.76, "RPBE": -0.34, "ωB97M-V": -0.96}, {"member": "none", "note": "Its own record lists a doubt.", "r²SCAN+rVV10": -1.01, "HSE06-D3(BJ)": -1.2, "rev-vdW-DF2": -0.85, "RPBE": -0.43}], "agreement": {"margin": 0.03, "all methods but RPBE": {"on_each_member's_sign": {"agree": 2, "disagree": 0}, "on_each_pair's_order": {"agree": 1, "disagree": 0}}, "all methods": {"on_each_member's_sign": {"agree": 2, "disagree": 0}, "on_each_pair's_order": {"agree": 1, "disagree": 0}}, "HSE06-D3(BJ) against r²SCAN+rVV10": {"on_each_member's_sign": {"agree": 2, "disagree": 0}, "on_each_pair's_order": {"agree": 1, "disagree": 0}, "mean_difference": -0.205, "mean_absolute_difference_as_percent_of_the_mean_size": 24.4, "mean_absolute_difference_in_changes_between_members_as_percent_of_their_mean_size": 8.8}, "rev-vdW-DF2 against r²SCAN+rVV10": {"on_each_member's_sign": {"agree": 2, "disagree": 0}, "on_each_pair's_order": {"agree": 1, "disagree": 0}, "mean_difference": 0.035, "mean_absolute_difference_as_percent_of_the_mean_size": 14.9, "mean_absolute_difference_in_changes_between_members_as_percent_of_their_mean_size": 73.5}, "RPBE against r²SCAN+rVV10": {"on_each_member's_sign": {"agree": 2, "disagree": 0}, "on_each_pair's_order": {"agree": 1, "disagree": 0}, "mean_difference": 0.455, "mean_absolute_difference_as_percent_of_the_mean_size": 54.2, "mean_absolute_difference_in_changes_between_members_as_percent_of_their_mean_size": 73.5}}}, {"quantity": "the reaction energy, in eV", "methods_and_checks": ["Plane-wave PAW DFT on slabs in the DFT code, with no zero-point terms. A learned potential proposed the structures, r²SCAN+rVV10 converged them, and any other method is a single point on those. This sort of step missed our check against measurements. Against 3 measured activation energies of hydrides' and HCl's sticking on Si(001) and Ge(001), with zero-point terms added and the lowest of our mechanisms for each, r²SCAN+rVV10 was off by 0.33 eV on average (98% of their mean size), and too low in each. On the same structures the error was 0.26 eV (77%) in HSE06-D3(BJ), 0.21 eV (62%) in rev-vdW-DF2, 0.19 eV (57%) in RPBE. An apparent activation energy of sticking is only a rough measure of the saddle's energy from the gas. RPBE has no dispersion term, so can put a state that dispersion binds, as it does a large adsorbed molecule, far too high. The methods' agreement is therefore also counted without it."], "members": [{"member": "H", "r²SCAN+rVV10": -2.72, "HSE06-D3(BJ)": -2.85, "rev-vdW-DF2": -2.69, "RPBE": -2.27, "ωB97M-V": -3.07}, {"member": "none", "note": "Its own record lists a doubt.", "r²SCAN+rVV10": -2.4, "HSE06-D3(BJ)": -2.42, "rev-vdW-DF2": -1.97, "RPBE": -1.58}], "agreement": {"margin": 0.03, "all methods but RPBE": {"on_each_member's_sign": {"agree": 2, "disagree": 0}, "on_each_pair's_order": {"agree": 1, "disagree": 0}}, "all methods": {"on_each_member's_sign": {"agree": 2, "disagree": 0}, "on_each_pair's_order": {"agree": 1, "disagree": 0}}, "HSE06-D3(BJ) against r²SCAN+rVV10": {"on_each_member's_sign": {"agree": 2, "disagree": 0}, "on_each_pair's_order": {"agree": 1, "disagree": 0}, "mean_difference": -0.075, "mean_absolute_difference_as_percent_of_the_mean_size": 2.9, "mean_absolute_difference_in_changes_between_members_as_percent_of_their_mean_size": 34.4}, "rev-vdW-DF2 against r²SCAN+rVV10": {"on_each_member's_sign": {"agree": 2, "disagree": 0}, "on_each_pair's_order": {"agree": 1, "disagree": 0}, "mean_difference": 0.23, "mean_absolute_difference_as_percent_of_the_mean_size": 9.0, "mean_absolute_difference_in_changes_between_members_as_percent_of_their_mean_size": 125.0}, "RPBE against r²SCAN+rVV10": {"on_each_member's_sign": {"agree": 2, "disagree": 0}, "on_each_pair's_order": {"agree": 1, "disagree": 0}, "mean_difference": 0.635, "mean_absolute_difference_as_percent_of_the_mean_size": 24.8, "mean_absolute_difference_in_changes_between_members_as_percent_of_their_mean_size": 115.6}}}]}